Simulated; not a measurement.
{"material": "amorphous Sn₆₅Hf₂₈Zn₇ oxide", "family": "amorphous oxide semiconductors", "design": {"base": "Sn", "second": "Zn", "second_percent": 7, "third": "Hf", "third_percent": 28, "fourth": null, "fourth_percent": 0}, "nominal_atomic_percent": {"Hf": 9.56, "O": 65.87, "Sn": 22.18, "Zn": 2.39}, "method": "One cell of this glass, which learned potentials quenched from the melt and DFT then relaxed. One cell's values scatter about the glass's. Springs kept the hot anions from pairing. So fast a quench leaves more disorder than a real glass has, and the composition may really crystallise or unmix. VASP then calculated the cells in r²SCAN+rVV10 at one k-point, without spin. A cell counts as relaxed if no force is over 0.15 eV/Å. A learned potential proposes how the ions follow a strain or a field, and directions in which it slides are pinned. That can leave one cell's modulus a fifth too high. The moduli are Voigt's averages, an upper bound. Neighbours are counted within 1.32 times the cation's usual distance to its three nearest anions, and their means are over the cations. The mean bond length averages each kind of bond's median. The formation energy is from the elements' crystals and molecules, whose runs had their own cutoff and k-meshes, with no correction. The electrons' responses are plain r²SCAN's. ε∞ is from our DFT code, by perturbation theory on a 3×3×3 mesh, with the cells as VASP had relaxed them. The ions' part of κ is VASP's, with Born charges from a finite field at one k-point. The spectrum is VASP's, of independent electrons on a 3×3×3 mesh, with the empty bands raised by HSE06's shift. Tauc's line is fitted where α is 30,000 to 200,000 per cm, and no gap is given where it ends well below the cells' lowest transitions. The index is at 633 nm, from our DFT code's ε∞, with that spectrum's dispersion.", "check_against_measurements": {"summary": "Against measurements on dense films and bulk glasses of oxides and oxynitrides, this method's mean error, and its root-mean-square error in a change, were: density 1% low and 5% (45 cases); Young's modulus 18% low and 21% (29 cases); index 1% high and 3% (34 cases); dielectric constant κ 3% low and 37% (76 cases); Tauc gap 13% low and 23% (31 cases, and 1 with no value). Over amorphous materials of all sorts, they were 1% high and 2% for 50 bond lengths, and 1% high and 13% for 53 coordination numbers. No formation energy or thermal conductivity was compared. Those cases had ε∞ from VASP's finite field at one k-point, so the index and κ with our DFT code's ε∞ haven't been compared with measurements.", "properties": {"density": {"bar": "met", "least_change_taken_as_resolved": "12%"}, "Young's modulus": {"bar": "missed, with an error in a change of 21% (23% among films), against a bar of 11% and 64% for predicting no change", "least_change_taken_as_resolved": "26%"}, "refractive index": {"bar": "missed, with an error in a change of 4.1% among films, against a bar of 3.5% and 19% for predicting no change", "least_change_taken_as_resolved": "7%"}, "dielectric constant κ": {"bar": "missed, with an error in a change of 37% (45% among films), against a bar of 15% and 90% for predicting no change", "least_change_taken_as_resolved": "57%"}, "mean bond length": {"bar": "missed, with an error in a change of 2.7% among films, against a bar of 2% and 22% for predicting no change", "least_change_taken_as_resolved": "4%"}, "mean coordination number": {"bar": "missed, with an error in a change of 13% (15% among films), against a bar of 10% and 69% for predicting no change", "least_change_taken_as_resolved": "17%"}}}, "atoms_in_the_cell": {"Hf": 9, "O": 65, "Sn": 22, "Zn": 3}, "density_g_per_cm3": 7.015, "youngs_modulus_gpa": 137.798, "mean_coordination": 5.853, "mean_bond_length_angstrom": 2.078, "formation_energy_ev_per_atom": -2.27, "static_dielectric_constant": 14.251, "refractive_index": 2.055, "tauc_gap_ev": 3.371, "bulk_modulus_gpa": 118.288, "shear_modulus_gpa": 52.762, "electronic_dielectric_constant": 4.076, "hse06_gap_between_levels_at_gamma_ev": 3.027, "failures": [], "structure_from_the_learned_potential": {"cubic_cell_side_angstrom": 10.905, "positions_angstrom": {"Hf": [[4.853, 4.655, 0.843], [7.264, 9.285, 7.475], [4.03, 8.003, 1.629], [0.876, 4.686, 1.13], [4.885, 10.407, 4.637], [2.691, 7.256, 9.67], [10.028, 2.313, 10.538], [9.827, 4.137, 7.539], [6.473, 3.29, 5.714]], "O": [[1.381, 6.098, 10.756], [5.072, 2.55, 1.606], [5.976, 6.891, 4.99], [10.045, 5.872, 8.365], [2.453, 0.342, 1.62], [1.212, 2.616, 0.237], [5.395, 4.906, 6.716], [2.413, 8.501, 0.353], [5.958, 1.321, 5.162], [1.427, 7.727, 8.116], [9.743, 3.905, 3.111], [8.592, 8.834, 9.026], [6.836, 4.306, 4.147], [4.848, 9.438, 0.538], [5.946, 4.334, 9.947], [1.206, 4.955, 3.176], [5.866, 2.644, 7.805], [3.764, 6.112, 8.311], [9.156, 10.002, 4.395], [3.676, 0.172, 6.478], [0.55, 9.483, 2.596], [5.7, 1.249, 10.435], [6.557, 9.701, 5.542], [10.43, 4.632, 5.603], [7.356, 10.454, 0.389], [3.155, 0.973, 10.074], [10.496, 6.376, 1.872], [0.231, 3.112, 8.906], [6.361, 7.432, 7.41], [3.081, 6.069, 5.167], [8.463, 0.017, 6.872], [3.449, 3.65, 10.066], [4.162, 6.463, 0.198], [2.242, 7.289, 2.541], [1.508, 9.701, 5.156], [5.988, 7.693, 2.274], [0.34, 7.311, 4.782], [8.139, 1.058, 2.909], [1.733, 2.998, 4.771], [10.72, 8.555, 10.378], [7.954, 4.616, 6.786], [3.567, 8.441, 6.101], [3.399, 9.17, 8.852], [0.002, 9.54, 7.231], [0.148, 1.062, 3.651], [8.427, 2.351, 5.296], [9.701, 0.541, 9.363], [5.995, 10.256, 8.467], [3.443, 0.94, 4.06], [1.431, 0.631, 7.968], [7.909, 2.403, 0.456], [10.113, 0.592, 0.827], [2.903, 3.883, 1.744], [5.915, 10.634, 2.88], [10.652, 2.233, 6.58], [8.43, 6.507, 4.14], [8.946, 7.87, 6.666], [4.502, 5.536, 2.762], [3.607, 9.174, 3.492], [6.791, 5.025, 1.485], [9.977, 4.106, 0.491], [9.065, 9.03, 1.629], [8.714, 2.966, 8.9], [3.028, 3.082, 7.505], [4.365, 3.371, 4.933]], "Sn": [[3.159, 2.003, 0.972], [7.657, 6.441, 6.08], [6.482, 6.013, 3.234], [10.323, 5.779, 3.853], [2.25, 9.699, 7.248], [10.31, 7.821, 8.405], [9.76, 10.698, 2.619], [6.592, 1.107, 1.49], [2.275, 7.822, 4.494], [4.586, 6.736, 6.511], [1.883, 10.795, 3.413], [9.184, 9.92, 10.647], [10.467, 2.778, 4.64], [4.627, 10.486, 9.82], [0.674, 7.944, 1.252], [10.3, 0.54, 7.508], [2.036, 2.324, 9.083], [6.885, 2.585, 9.527], [4.568, 4.201, 8.407], [7.784, 0.471, 4.949], [3.049, 4.481, 3.844], [3.17, 2.004, 5.782]], "Zn": [[7.038, 9.129, 1.783], [10.249, 8.833, 5.409], [8.391, 3.988, 1.689]]}}, "structure_relaxed_by_dft": {"cubic_cell_side_angstrom": 10.889, "positions_angstrom": {"Hf": [[4.828, 4.645, 0.828], [7.258, 9.266, 7.464], [4.024, 7.999, 1.635], [0.857, 4.68, 1.143], [4.881, 10.378, 4.649], [2.69, 7.236, 9.664], [10.006, 2.311, 10.528], [9.822, 4.124, 7.525], [6.463, 3.274, 5.707]], "O": [[1.378, 6.077, 10.736], [5.053, 2.546, 1.605], [5.96, 6.884, 4.977], [10.046, 5.862, 8.352], [2.466, 0.335, 1.619], [1.193, 2.61, 0.248], [5.397, 4.902, 6.701], [2.411, 8.5, 0.355], [5.943, 1.306, 5.178], [1.436, 7.717, 8.092], [9.746, 3.897, 3.079], [8.581, 8.825, 9.012], [6.83, 4.301, 4.139], [4.853, 9.424, 0.537], [5.938, 4.323, 9.927], [1.208, 4.964, 3.186], [5.85, 2.633, 7.785], [3.757, 6.1, 8.297], [9.153, 9.988, 4.388], [3.662, 0.173, 6.485], [0.559, 9.467, 2.597], [5.689, 1.245, 10.414], [6.558, 9.666, 5.528], [10.412, 4.628, 5.591], [7.354, 10.445, 0.395], [3.15, 0.975, 10.055], [10.476, 6.372, 1.87], [0.236, 3.114, 8.89], [6.345, 7.419, 7.409], [3.079, 6.064, 5.167], [8.447, 0.019, 6.856], [3.448, 3.65, 10.063], [4.155, 6.463, 0.195], [2.232, 7.276, 2.531], [1.498, 9.691, 5.16], [5.978, 7.678, 2.273], [0.343, 7.298, 4.793], [8.126, 1.047, 2.902], [1.735, 2.992, 4.76], [10.714, 8.546, 10.357], [7.944, 4.599, 6.777], [3.584, 8.45, 6.081], [3.399, 9.151, 8.839], [10.884, 9.524, 7.236], [0.158, 1.062, 3.645], [8.417, 2.342, 5.279], [9.658, 0.552, 9.349], [5.982, 10.253, 8.444], [3.448, 0.936, 4.063], [1.425, 0.628, 7.968], [7.902, 2.395, 0.449], [10.115, 0.591, 0.825], [2.88, 3.88, 1.743], [5.895, 10.615, 2.883], [10.646, 2.225, 6.561], [8.414, 6.499, 4.134], [8.93, 7.849, 6.658], [4.489, 5.523, 2.758], [3.597, 9.156, 3.483], [6.763, 5.018, 1.474], [9.949, 4.123, 0.459], [9.068, 9.011, 1.619], [8.703, 2.953, 8.872], [3.021, 3.083, 7.502], [4.363, 3.366, 4.942]], "Sn": [[3.144, 2.004, 0.968], [7.638, 6.424, 6.073], [6.472, 6.003, 3.229], [10.304, 5.775, 3.855], [2.244, 9.684, 7.242], [10.3, 7.806, 8.393], [9.752, 10.681, 2.614], [6.576, 1.106, 1.489], [2.268, 7.809, 4.485], [4.579, 6.731, 6.502], [1.888, 10.779, 3.413], [9.175, 9.906, 10.627], [10.445, 2.777, 4.625], [4.62, 10.469, 9.802], [0.672, 7.935, 1.246], [10.276, 0.542, 7.5], [2.029, 2.317, 9.073], [6.875, 2.575, 9.505], [4.564, 4.199, 8.389], [7.768, 0.458, 4.935], [3.048, 4.479, 3.845], [3.163, 2.004, 5.78]], "Zn": [[7.032, 9.111, 1.782], [10.233, 8.822, 5.403], [8.377, 4.015, 1.662]]}}, "run_times": ["r²SCAN response to a field in our DFT code, 4 runs (99 to 100 atoms): 32 to 38 s each on one H100."]}